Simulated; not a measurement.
{"material": "amorphous Si₈₄Al₁₆ oxynitride with 59% N", "nominal_atomic_percent": {"Al": 6.44, "N": 35.23, "O": 24.49, "Si": 33.84}, "how_its_cells_were_made": "The learned potential PET-MAD-S 1.6 cooled 6 melts of about 98 atoms (starting temperature 3900 to 4100 K) at 86 to 91 K/ps, with its pressure corrected to DFT's, to 45% of their starting temperature, and then to 300 K in a few ps. VASP, in r²SCAN+rVV10 without spin, then relaxed each glass's atoms and volume at 0 K. Springs kept the hot anions from pairing. So fast a quench leaves more disorder than a real glass has, and the composition may really crystallise or unmix.", "cell": "Number 2 of 6. One cell's values scatter about the glass's.", "atoms_in_the_cell": {"Al": 7, "N": 35, "O": 24, "Si": 33}, "structure": {"method": "A learned potential's quench, last relaxed in r²SCAN+rVV10 by our DFT code.", "cubic_cell_side_angstrom": 10.547, "positions_angstrom": {"Al": [[4.42, 6.98, 5.15], [5.54, 10.04, 8.7], [2.44, 2.95, 2.82], [7.26, 1.28, 6.44], [0.01, 7.47, 10.47], [1.38, 6.32, 8.57], [5.64, 8.93, 3.59]], "N": [[0.69, 6.66, 6.86], [9.81, 3.52, 0.46], [0.39, 2.75, 5.78], [1.6, 7.79, 9.6], [4.74, 6.16, 7.71], [8.96, 8.19, 0.6], [1.46, 7.09, 3.83], [4.81, 0.04, 3.85], [2.11, 9.75, 3.21], [7.86, 5.45, 1.02], [4.75, 3.68, 7.88], [8.25, 9.17, 5.67], [8.32, 6.89, 6.62], [6.74, 7.15, 9.6], [5.43, 1.74, 6.13], [2.73, 1.85, 4.38], [9.46, 4.47, 7.14], [4.7, 5.12, 5.08], [7.34, 1.16, 4.57], [8.69, 7.11, 3.45], [9.51, 0.69, 7.02], [4.37, 8.61, 9.39], [2.38, 4.74, 8.78], [6.11, 8.66, 7.5], [8.7, 9.0, 8.56], [7.58, 4.53, 9.27], [9.84, 4.98, 2.95], [7.01, 9.02, 2.39], [0.53, 9.11, 5.38], [9.93, 0.45, 4.22], [9.97, 6.06, 9.25], [4.84, 5.42, 10.31], [3.26, 1.47, 1.89], [5.3, 2.77, 3.39], [0.33, 2.6, 8.61]], "O": [[0.73, 1.23, 0.49], [6.9, 9.78, 10.33], [6.26, 7.64, 4.78], [7.09, 0.45, 8.04], [5.17, 5.34, 2.4], [7.18, 4.86, 3.77], [2.71, 2.27, 7.2], [8.14, 2.6, 7.3], [0.8, 2.76, 2.63], [5.8, 0.82, 1.31], [2.71, 2.31, 9.88], [8.78, 2.72, 2.93], [5.05, 3.21, 0.79], [2.91, 4.34, 1.85], [2.67, 10.17, 10.54], [8.35, 0.56, 1.9], [3.03, 7.97, 1.32], [3.01, 7.68, 5.92], [9.04, 1.05, 9.74], [10.14, 9.0, 2.64], [6.81, 4.65, 6.51], [4.14, 7.87, 3.57], [0.5, 6.69, 1.4], [4.55, 0.91, 8.57]], "Si": [[7.03, 10.36, 1.34], [10.23, 2.09, 10.13], [7.83, 8.4, 9.95], [2.93, 8.57, 10.28], [5.24, 4.84, 6.68], [8.22, 5.51, 2.72], [7.87, 4.2, 7.62], [7.77, 8.46, 7.21], [1.86, 2.21, 5.73], [5.36, 7.55, 8.53], [2.35, 1.11, 0.39], [2.64, 8.1, 2.88], [8.6, 1.2, 3.44], [7.95, 7.57, 5.03], [9.69, 10.14, 5.73], [10.01, 3.46, 2.21], [1.4, 7.62, 5.63], [6.64, 5.61, 10.28], [0.17, 6.43, 2.92], [8.68, 0.17, 8.43], [4.94, 2.04, 1.85], [4.08, 4.97, 8.82], [9.93, 2.72, 7.1], [9.02, 4.88, 10.24], [1.94, 3.1, 8.67], [0.48, 9.77, 3.76], [5.58, 4.48, 3.73], [9.72, 6.1, 7.35], [3.21, 0.48, 3.44], [5.66, 1.43, 4.49], [4.5, 2.06, 7.47], [4.34, 4.65, 1.19], [8.65, 8.43, 2.24]]}}, "density": {"method": "The volume that VASP's r²SCAN+rVV10 gave after the learned potential's quench.", "known_error": "It was 4% from the measured density (root mean square) in 45 oxide glasses and dense films.", "g_per_cm3": 2.82}, "thermal_conductivity": {"method": "Calculated by the harmonic theory of Allen and Feldman, in r²SCAN+rVV10 without spin, by our plane-wave PAW DFT code. That relaxed the cell's atoms again at its volume, to 0.003 eV/Å, and found its force constants by perturbation theory, at 500 eV and Γ. They were interpolated to 4×4×4 wavevectors, with the long-ranged forces of the Born charges. A mode's diffusivity sums its couplings to the others by the heat flux, and we gave that sum's delta function a Gaussian's standard deviation of 1.7 meV, which is four spacings of the lower half of the modes. The modes have Bose–Einstein statistics, and the structure is frozen at every temperature. Anharmonicity, the long free paths of sound waves, any electrons' heat and a film's interfaces are left out.", "known_error": "It usually reads low, and it failed its check on films. For about 55 bulk oxide glasses at room temperature, it gave a median 0.8 of the measured value, and 0.65 to 1.1 for eight in ten. About a quarter of those were measured as diffusivities, which we multiplied by our own heat capacities. For 19 oxide and nitride films the median was 0.8 too, but that range was 0.5 to 1.6, and it predicted the changes between one laboratory's films no better than assuming none. In–Zn and In–Ga–Zn oxides read 0.45 to 0.75, and no oxide of Hf or Zr could be checked. Other temperatures are nearly unchecked, and the cold values can be much lower still, as Si₃N₄'s was at 100 K.", "cautions": ["Some of these results are doubtful; see the notes after them."], "at_300_k_w_per_m_k": 1.2, "along_x_y_and_z_at_300_k_w_per_m_k": [1.28, 1.15, 1.16], "by_temperature_w_per_m_k": {"100 K": 0.459, "150 K": 0.724, "200 K": 0.927, "250 K": 1.08, "300 K": 1.2, "400 K": 1.35, "500 K": 1.45, "600 K": 1.51}, "notes_on_the_results": {"cautions": ["In this cell, halving or doubling the Gaussian changes the value at 100 K by 14%."]}}, "dielectric_response": {"method": "Perturbation theory in r²SCAN+rVV10 by our DFT code, on a shifted 2×2×2 mesh, with the ions' part from the harmonic modes at Γ. One soft mode can dominate that part in a cell.", "known_error": "These weren't themselves checked against measurements. In 356 oxide cells both constants were a median 2% above those of a method in VASP, whose static constant erred by about 25% against measured oxides. That one was 1.6 to 1.8 times too high for five of nine films with much La or Zr, and only 0.4 to 0.6 of the four highest measured constants, those of Nb₂O₅, SrTa₂O₆, LaLuO₃ and a bismuth borate.", "electronic_dielectric_constant": 3.35, "static_dielectric_constant": 7.29, "mean_born_charges_e": {"Al": 2.81, "N": -2.27, "O": -1.92, "Si": 3.21}}, "run_times": ["r²SCAN+rVV10 relaxation, perturbation theory with a field and Allen–Feldman sums in our DFT code (99 atoms): 342 s on 16 vCPUs (AMD EPYC)."]}